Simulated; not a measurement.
{"formula": "C14H13ClO4", "space_group": "P-1", "property": "refractive index and optical absorption", "method": {"name": "r²SCAN+rVV10 by independent particles, moved to HSE06's gap, without excitons, local fields, phonons or spin–orbit coupling", "program": "dft", "known_error": "In our tests on three crystals of molecules or rare-gas atoms the refractive index was 6 to 9% too high, partly because their relaxed cells are denser than the measured ones."}, "notes": ["Local fields, which are strong in a molecule or a molecular ion, would lower the index most along its bonds, and can halve the birefringence, though they hardly changed a carbonate's.", "The onsets rest on HSE06's gap, which is too narrow in such crystals, and leave out excitons, which lower a real edge and so take back much of that error, or reverse it. In our two tests, that gap lay 0.3 and 0.4 eV above the measured edge of absorption.", "Coordinates of k are in the reciprocal axes of the conventional cell.", "The remaining notes are on the crystal's structure and ground state.", "In a crystal of molecules, the gap in r²SCAN+rVV10 was typically 35 to 45% narrower than by G₀W₀ in our tests."], "structure": {"cell": {"a": 6.793, "b": 7.276, "c": 12.927, "alpha": 80.6, "beta": 76.17, "gamma": 84.78}, "sites": [["C", "2i", 0.0427, 0.0302, 0.12], ["C", "2i", 0.0528, 0.8434, 0.3862], ["C", "2i", 0.0888, 0.329, 0.1678], ["C", "2i", 0.1146, 0.6682, 0.7764], ["C", "2i", 0.1605, 0.9616, 0.8265], ["C", "2i", 0.1656, 0.1741, 0.1165], ["C", "2i", 0.2152, 0.4932, 0.146], ["C", "2i", 0.2397, 0.811, 0.7733], ["C", "2i", 0.2465, 0.5801, 0.0309], ["C", "2i", 0.2518, 0.4591, 0.3345], ["C", "2i", 0.264, 0.7603, 0.3872], ["C", "2i", 0.2832, 0.5595, 0.2228], ["C", "2i", 0.3553, 0.825, 0.4692], ["C", "2i", 0.4005, 0.729, 0.1995], ["H", "2i", -0.0055, 0.7943, 0.3247], ["H", "2i", 0.0475, 0.1967, 0.5352], ["H", "2i", 0.0582, 0.9949, 0.3686], ["H", "2i", 0.1056, 0.9134, 0.0782], ["H", "2i", 0.0976, 0.6217, 0.0129], ["H", "2i", 0.259, 0.0701, 0.8271], ["H", "2i", 0.2565, 0.7924, 0.5488], ["H", "2i", 0.3224, 0.1676, 0.0723], ["H", "2i", 0.312, 0.4731, 0.9798], ["H", "2i", 0.3416, 0.6984, 0.0097], ["H", "2i", 0.3674, 0.9756, 0.4498], ["H", "2i", 0.3981, 0.8022, 0.7313], ["H", "2i", 0.5049, 0.7559, 0.469], ["O", "2i", 0.2295, 0.2931, 0.359], ["O", "2i", 0.2639, 0.5595, 0.4112], ["O", "2i", 0.4006, 0.814, 0.2844], ["O", "2i", 0.4972, 0.2086, 0.8875], ["Cl", "2i", 0.2211, 0.4776, 0.713]], "relaxed_in": "r²SCAN+rVV10", "starting_structure": "a measured one from the Crystallography Open Database"}, "values": {"refractive_index_at_long_wavelengths": 1.73, "electronic_permittivity": 3.01, "refractive_index_at_589_nm": 1.77, "refractive_index_at_589_nm_by_polarisation": {"at 52° from a": 1.63, "at 46° from a": 1.77, "at 30° from b": 1.92}, "birefringence_at_long_wavelengths": 0.254, "birefringence_at_589_nm": 0.289, "abbe_number": 24, "onset_of_direct_absorption_at_1_per_μm_eV": 3.87, "onset_above_band_gap_eV": 0.07, "onset_of_direct_absorption_at_10_per_μm_eV": 4.39, "direct_absorption_at_589_nm_per_μm": 0, "efficiency_of_an_ideal_solar_cell_0.5_μm_thick_by_direct_absorption_percent": 0.1}, "ground_state": {"method": "r²SCAN+rVV10", "program": "dft", "energy_above_hull_meV_per_atom": 219, "magnetic_order": "none"}, "notes_on_the_results": {"notes": ["Every transition is moved up by 0.84 eV, which makes the least direct gap 3.86 eV, as in HSE06. The band gap in HSE06 is 3.80 eV, and without phonons nothing is absorbed between the two.", "The transition across r²SCAN+rVV10's least direct gap, at the zone-boundary point k = (0, 0, 0.5), is forbidden or nearly so: its Kane energy 2|p|²/m is under 0.01 eV. The first transition at that point whose mean Kane energy is 1 eV or more lies 1.60 eV higher.", "Some polarisation reaches 1 per μm at 3.86 eV, and each has done so by 4.67 eV. But they don't all reach it at once until 5.53 eV.", "Up to 11 eV, the mean ε₂, smoothed by 0.1 eV, has 6 peaks, of which the lowest in energy and the most prominent are 1.2 at 4.9 eV, 3.7 at 5.8 eV, 1.6 at 7.0 eV and 1.2 at 7.8 eV.", "The remaining notes are on the crystal's structure and ground state.", "Its volume ends 6% smaller than in the measured structure from which it began. The calculation leaves out thermal and zero-point expansion."]}, "run_times": {"this_property": ["HSE06 single point with band energies (64 atoms, 18 k-points, bands at 6 k-points): 52 s on 32 vCPUs (Intel Xeon).", "r²SCAN+rVV10 single point with independent-particle optics (64 atoms, 32 k-points, 16-point k-mesh for the optics, 251 bands, k·p interpolation between the k-points): 35 s on 16 vCPUs (AMD EPYC).", "r²SCAN+rVV10 single point with independent-particle optics (64 atoms, 32 k-points, 1 k-point for the optics, 89 empty bands): 31 s on 16 vCPUs (AMD EPYC).", "Together these used 45 vCPU-minutes."]}}